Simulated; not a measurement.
{"formula": "Ba4Sn3MoO12", "space_group": "I4/mmm", "property": "orbital make-up of the electronic states", "method": {"name": "r²SCAN+U (U = 2.7 eV on Mo), with Löwdin's projections of the states", "program": "our DFT code", "known_error": "In our tests on eleven compounds of Cr to Ni, VASP's U, which acts on other orbitals than our DFT code's, gave the d states 1 to 9 points more of the valence edge, in one made the lowest empty state another band's, and moved the d states' centre up by up to 0.4 eV and the anion's p down by up to 0.6 in the five where those were compared, while another choice of orbitals often changes a share by 10 to 60% of itself."}, "notes": ["Our DFT code projects the states on free atoms' orbitals, made orthogonal by Löwdin's method, and our own script averages over energy, so counts and shares are approximate.", "A shell's centre is the mean energy of the middle 80% of its filled states, over all its element's atoms, and its marks are the means around their 10% and 90% points. Its count includes its share of the bonds, so a formally empty shell has one too.", "What a shell has below the lowest energy that is counted, as in the 2s bands of N, O and F, is left out, so its count can be short.", "Energies are from the valence-band top, and states are counted down to −12 eV, or −17 for Ba 5p and Sn 5s. A shell may have gaps between its marks, so its centre is a mean and needn't be a level. Weight in a distant band can pull a mark far out, and the centre too.", "The U lowers the filled states of the shell that it acts on and raises the empty ones, so these figures depend on its size.", "The shares of the highest filled and the lowest empty state are means over any states that are degenerate with them. Those within 0.3 eV can differ, since a flatter band nearby can outweigh that state.", "The rest of the states lies in shells that aren't named, such as most elements' outer s, or in no orbital, as between the atoms. Most metals' empty p shells aren't projected on, so their neighbours' counts and shares take in part of that weight.", "The empty d shell of Ba is projected on for the shares, and not for the counts.", "The d shell of Ba is wide enough to take in part of the neighbours' states, so its weight in the filled states can be too high.", "These states are calculated without spin–orbit coupling, which would split Ba 5p and Sn 5p.", "The remaining notes are on the crystal's structure and ground state.", "The gap in r²SCAN+U may be too narrow, but a U on Mo or W can also open a gap in a crystal that is really a metal.", "r²SCAN+U can choose the wrong magnetic order, or give one to a crystal that really has none.", "With a U, an order of the d orbitals can distort a crystal far more than it really does."], "caution": "The crystal's structure or ground state is in some doubt; see the notes after the results.", "values": {"filled_shells": {"Ba 5p": {"electrons_per_atom": 5.9, "centre_eV": -11.68, "lower_mark_eV": -11.9, "upper_mark_eV": -10.5}, "Sn 5s": {"electrons_per_atom": 0.6, "centre_eV": -8.02, "lower_mark_eV": -9.0, "upper_mark_eV": -5.9}, "Sn 5p": {"electrons_per_atom": 0.9, "centre_eV": -5.32, "lower_mark_eV": -8.1, "upper_mark_eV": -3.1}, "Mo 4d": {"electrons_per_atom": 3.8, "centre_eV": -3.72, "lower_mark_eV": -6.1, "upper_mark_eV": -0.1}, "O 2p": {"electrons_per_atom": 5.2, "centre_eV": -3.19, "lower_mark_eV": -6.2, "upper_mark_eV": -1.8}}, "shares_within_0.3_eV_of_the_valence_band_top_percent": {"Mo 4d": 47, "O 2p": 46, "Ba 5d": 4, "Sn 5p": 1, "the rest": 3}, "shares_within_0.3_eV_of_the_conduction_band_bottom_percent": {"Mo 4d": 67, "O 2p": 24, "Ba 5d": 3, "Sn 5p": 1, "Sn 5s": 1, "the rest": 4}, "shares_of_the_highest_filled_state_percent": {"O 2p": 49, "Mo 4d": 46, "Ba 5d": 1, "the rest": 4}, "shares_of_the_lowest_empty_state_percent": {"Mo 4d": 68, "O 2p": 21, "Ba 5d": 5, "Sn 5p": 2, "Sn 5s": 1, "the rest": 3}}, "structure": {"cell": {"a": 8.218, "c": 8.305}, "sites": [["Ba", "8f", 0.25, 0.25, 0.25], ["Sn", "2a", 0, 0, 0], ["Sn", "4c", 0, 0.5, 0], ["Mo", "2b", 0, 0, 0.5], ["O", "4d", 0, 0.5, 0.25], ["O", "4e", 0, 0, 0.2458], ["O", "8i", 0.2518, 0, 0], ["O", "8j", 0.2535, 0.5, 0]], "relaxed_in": "r²SCAN+U (U = 2.7 eV on Mo)", "starting_structure": "a calculated one from the Alexandria database"}, "ground_state": {"method": "r²SCAN+U", "program": "our DFT code", "energy_above_hull_meV_per_atom": 12, "magnetic_order": "antiferromagnetic", "kind_of_order_is_decided_in_this_method": false}, "notes_on_the_results": {"notes": ["The highest energy at which Ba 5p holds most of the states is −11.39 eV, and the next band begins 1.85 eV above that.", "The remaining notes are on the crystal's structure and ground state.", "The crystal's relaxation began in space group Im-3m with 20 atoms in the primitive cell, and didn't keep that symmetry.", "The magnetic order is undecided, since the lowest states are too close to rank with confidence. The spins lie 7.1 Å or more apart and hardly couple, so they would be paramagnetic at all but the lowest temperatures.", "The gap depends on the order: in r²SCAN+U and on the same k-points, another state, with a net moment of 2.0 μB per formula unit, has a gap that is 0.11 eV narrower.", "The electrons with a U may settle in several states, and this is the lowest that a search found in this cell."]}, "run_times": {"this_property": ["Our DFT code, r²SCAN+U single point with density of states, 2 runs (40 atoms, 48 k-points, 320-point k-mesh for the density of states, spin-polarised): 2.1 to 2.4 min each on 16 vCPUs (AMD EPYC).", "Of these, the runs added for the analysis of the shells (methods run: r²SCAN+U) used 33 vCPU-minutes.", "Of these, the runs added for the analysis of the band edges (methods run: r²SCAN+U) used 38 vCPU-minutes.", "A calculation may also rest on runs that weren't added for it."]}}